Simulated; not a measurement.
{"formula": "ZnMnTa2O8", "space_group": "C2", "property": "relaxed structure and formation energy", "method": {"name": "r²SCAN+U (U = 1.7 eV on Mn)", "program": "dft", "known_error": "On oxides and halides with a U in our tests, it missed measured formation enthalpies by 0.03 eV per atom and volumes by 1% on average. Its competing phases and elements may have used any of our builds. Put on one zero, their energies agreed within 0.13 meV per atom in nine of ten, but about one magnetic run in fifty ended in another state."}, "notes": ["A learned potential took the relaxation's first steps, and DFT finished it. No distortion of lower symmetry was looked for, except any that an order of spins or orbitals brings, so the crystal may be unstable against one.", "The values with spin–orbit coupling rest on a further run, with no atom moved and the spins started along c. All the others leave it out.", "The hull is built from a list of measured and predicted phases of these elements, in the same method. Most of those were relaxed by a learned potential and then loosely by DFT, which in a few left the potential's cell as it was.", "The energies of the metals with a U, and of O₂, F₂ and Cl₂, each have a shift that is fitted to measured formation enthalpies.", "A label such as Mn1 counts that element's sites, in the structure's order.", "The formation energy is relative to hcp Zn, Mn's fitted energy, bcc Ta and O₂'s fitted energy.", "In our tests on oxides, the gap in r²SCAN with a U missed measured ones by 0.5 eV on average, and was about as often too wide as too narrow.", "r²SCAN+U can choose the wrong magnetic order, or give one to a crystal that really has none."], "caution": "Some of these results are doubtful; see the notes after them.", "values": {"formation_energy_eV_per_atom": -2.56, "energy_above_hull_meV_per_atom": 70, "band_gap_eV": 1.91, "gap_is_direct": false, "least_direct_gap_eV": 1.96, "density_g_per_cm3": 7.75, "volume_Å3_per_atom": 10.9, "magnetic_order": "ferromagnetic", "kind_of_order_is_decided_in_this_method": false, "net_moment_μB_per_formula_unit": 3.0, "formation_energy_with_spin_orbit_eV_per_atom": -2.558, "band_gap_with_spin_orbit_eV": 1.9, "dimensions_of_bonding": 3, "is_polar": true, "nearest_neighbours_Å": {"Ta–O": 1.79, "Mn–O": 1.85, "Zn–O": 1.99}, "neighbours": {"Zn": "6 O (5 at 1.99 to 2.28 and 1 at 2.76 Å) [1 more O at 2.93 Å]", "Mn1 and Mn2": "6 O at 1.85 to 1.96 Å [MnO₆ octahedron, angles 79 to 97°]", "Ta1 and Ta2": "6 O (5 at 1.79 to 2.03 and 1 at 2.33 to 2.34 Å) [TaO₆ octahedron, uneven bonds, angles 72 to 110°; 1 more O at 3.02 to 3.04 Å]", "O1 and O2": "2 Mn at 1.91 to 1.96 Å and 1 Ta at 2.01 to 2.02 Å", "O3 and O4": "1 Mn at 1.85 to 1.86 Å and 2 Ta (1 at 1.98 to 2.00 and 1 at 2.33 to 2.34 Å)", "O5": "2 Ta at 1.94 and 2.03 Å and 1 Zn at 1.99 Å", "O6": "2 Ta at 1.97 and 2.01 Å and 2 Zn at 1.99 and 2.76 Å", "O7": "1 Ta at 1.79 Å and 1 Zn at 2.05 Å (Ta–O–Zn 127°)", "O8": "1 Ta at 1.82 Å and 2 Zn at 2.07 and 2.28 Å"}, "shortest_distances_of_other_pairs_Å": {"Mn–Mn": 2.98, "Ta–Ta": 3.25, "Zn–Ta": 3.35, "Mn–Ta": 3.38, "Zn–Zn": 3.63}, "lowest_mixture_of_other_formulas": [{"formula": "Ta2O5", "space_group": "C2/c", "share_of_atoms": 0.389, "formation_energy_eV_per_atom": -3.196, "structure_is_by_analogy": true}, {"formula": "Zn2Mn3O8", "space_group": "Pmn2_1", "share_of_atoms": 0.361, "formation_energy_eV_per_atom": -1.84, "structure_is_by_analogy": true}, {"formula": "ZnTa2O6", "space_group": "Pbcn", "share_of_atoms": 0.25, "formation_energy_eV_per_atom": -2.892, "structure_is_from": "the Materials Project"}], "energy_above_that_mixture_meV_per_atom": 70}, "structure": {"cell": {"a": 19.65, "b": 5.599, "c": 4.931, "beta": 105.39}, "sites": [["Zn", "4c", 0.242, 0, 0.2231], ["Mn", "2a", 0, 0.9615, 0], ["Mn", "2b", 0, 0.6627, 0.5], ["Ta", "4c", 0.1248, 0.5047, 0.103], ["Ta", "4c", 0.1214, 0.123, 0.5951], ["O", "4c", 0.0543, 0.7081, 0.2311], ["O", "4c", 0.0539, 0.9176, 0.733], ["O", "4c", 0.0594, 0.188, 0.2158], ["O", "4c", 0.0606, 0.4441, 0.72], ["O", "4c", 0.1694, 0.416, 0.4886], ["O", "4c", 0.1694, 0.2137, 0.9844], ["O", "4c", 0.1874, 0.9359, 0.516], ["O", "4c", 0.1926, 0.6946, 1.028]], "relaxed_in": "r²SCAN+U (U = 1.7 eV on Mn)", "before_relaxation": {"source": "a calculated one from the Materials Project", "space_group": "C2", "cell": {"a": 19.667, "b": 5.748, "c": 5.096, "beta": 96.22}, "sites": [["Zn", "4c", 0.2275, 0, 0.1048], ["Mn", "2a", 0, 0.9865, 0], ["Mn", "2b", 0, 0.6964, 0.5], ["Ta", "4c", 0.1175, 0.5158, 0.0356], ["Ta", "4c", 0.1186, 0.1658, 0.5265], ["O", "4c", 0.0527, 0.7323, 0.1941], ["O", "4c", 0.0525, 0.9485, 0.697], ["O", "4c", 0.0585, 0.2118, 0.1753], ["O", "4c", 0.0591, 0.4739, 0.6836], ["O", "4c", 0.1616, 0.4361, 0.3737], ["O", "4c", 0.1662, 0.239, 0.8781], ["O", "4c", 0.1818, 0.9682, 0.4203], ["O", "4c", 0.1912, 0.6993, 0.9421]]}}, "notes_on_the_results": {"notes": ["Another state ties with parallel spins, which are shown by convention.", "The crystal's relaxation moved far from the starting structure.", "Through its 6 O, Zn shares edges with 2 Zn and 2 Ta, and corners with 5 Ta. Through its 6 O, each Mn shares edges with 2 Mn, and corners with 8 Ta. Through its 6 O, Ta1 shares edges with 1 Zn and 2 Ta, and corners with 3 Zn and 4 Mn. Through its 6 O, Ta2 shares edges with 1 Zn and 2 Ta, and corners with 2 Zn and 4 Mn.", "No other structure of this formula was found to lie lower.", "The magnetic order is undecided, since the lowest states are too close to rank with confidence.", "The gap depends on the order: in r²SCAN+U and on the same k-points, another state, with opposed spins and no net moment, has a gap that is 0.08 eV wider.", "Occupations of the d shells' natural orbitals, out of 1 for each spin, with U = 1.7 eV on Mn: Mn1, majority 0.99 × 3, 0.48, 0.46 and minority 0.32, 0.31, 0.15, 0.12 × 2; Mn2, majority 0.99 × 3, 0.48, 0.46 and minority 0.32, 0.31, 0.15, 0.12 × 2.", "The band gap is indirect, from a point near k = (1.12, 0, −0.24) to Γ. Both edges of the gap belong to the majority spin. The least direct gap within one spin lies at a point near k = (0, 0.18, 0). Here k is in the reciprocal axes of the conventional cell."]}, "run_times": {"relaxation_and_ground_state": ["The learned potential PET-OMat, first guess at the structure, which DFT may not use (24 atoms): 11 s on 4 vCPUs (AMD EPYC).", "r²SCAN+U single point, 5 runs (24 atoms): from 21 s (32 k-points, spin-polarised, light settings) to 36 s (36 k-points, spin-polarised) on 4 vCPUs (AMD EPYC), summing to 2.3 min.", "r²SCAN+U single point, 19 runs (spin-polarised): from 7 s (24 atoms, 64 k-points, light settings) to 91 s (48 atoms, 80 k-points) on 16 vCPUs, summing to 11 min.", "r²SCAN+U relaxation, 2 runs (24 atoms, spin-polarised): 12 s (32 k-points, 2 steps) and 33 s (36 k-points, 11 steps) on 16 vCPUs (AMD EPYC).", "r²SCAN+U single point with band energies, 4 runs (24 atoms, spin-polarised): from 16 s (24 k-points, bands at 17 k-points) to 66 s (160 k-points, bands at 88 k-points) on 16 vCPUs (AMD EPYC), summing to 3.0 min.", "r²SCAN+U+SOC single point with band energies (24 atoms, 24 k-points, bands at 17 k-points): 30 s on 16 vCPUs (AMD EPYC).", "Together these used 4.3 vCPU-hours."]}}